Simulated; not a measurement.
{"formula": "Ta3W(PO4)6", "space_group": "R3", "property": "refractive index and optical absorption", "method": {"name": "r²SCAN+U by independent particles, moved to HSE06's gap, without excitons, local fields, phonons or spin–orbit coupling", "program": "dft", "known_error": "We have no test on magnets, and in our tests on 54 other crystals with direct gaps over 1.2 eV, it missed the refractive index measured below the gap by 3% on average."}, "notes": ["In a magnet one shift for all transitions is crude, and those within an ion's own shell, which colour many such crystals, are missing. If p, d or f levels of W form a band edge, spin–orbit coupling mixes them, which can brighten a weak or forbidden transition, though not one that parity forbids.", "Spin–orbit coupling, which is left out, may change the gap and this spectrum.", "The onsets share the error of HSE06's gap. In our one test on a magnet of a 4d or 5d metal HSE06's gap was about 2 eV wider than the measured one, and in 44 magnetic insulators of 3d metals it missed by 0.7 eV on average.", "Coordinates of k are in the reciprocal axes of the conventional cell.", "The remaining notes are on the crystal's structure and ground state.", "The gap in r²SCAN+U may be too narrow, but a U on Mo or W can also open a gap in a crystal that is really a metal.", "The magnetic orders were compared without spin–orbit coupling, which is strong on W, and can change which is lowest.", "r²SCAN+U can choose the wrong magnetic order, or give one to a crystal that really has none."], "caution": "Some of these results are doubtful; see the notes after them.", "values": {"refractive_index_at_long_wavelengths": 1.84, "electronic_permittivity": 3.39, "refractive_index_at_589_nm": 1.76, "refractive_index_at_589_nm_by_polarisation": {"across c": 1.77, "along c": 1.75}, "birefringence_at_long_wavelengths": 0.004, "birefringence_at_589_nm": 0.016, "abbe_number": null, "onset_of_direct_absorption_at_1_per_μm_eV": 1.53, "onset_above_band_gap_eV": 0.06, "onset_of_direct_absorption_at_10_per_μm_eV": 4.34, "direct_absorption_at_589_nm_per_μm": 0.073, "efficiency_of_an_ideal_solar_cell_0.5_μm_thick_by_direct_absorption_percent": 19.7}, "structure": {"cell": {"a": 8.679, "c": 22.36}, "sites": [["Ta", "3a", 0, 0, 0], ["Ta", "3a", 0, 0, 0.2151], ["Ta", "3a", 0, 0, 0.4986], ["W", "3a", 0, 0, 0.7143], ["P", "9b", 0.0048, 0.7208, 0.1067], ["P", "9b", 0.0508, 0.3823, 0.2747], ["O", "9b", -0.004, 0.1867, 0.2622], ["O", "9b", 0.0213, 0.1949, 0.5513], ["O", "9b", 0.0509, 0.847, 0.0526], ["O", "9b", 0.0583, 0.8369, 0.7679], ["O", "9b", 0.1715, 0.444, 0.3277], ["O", "9b", 0.1494, 0.6604, 0.8299], ["O", "9b", 0.1762, 0.4576, 0.6185], ["O", "9b", 0.1611, 0.685, 0.1147]], "relaxed_in": "r²SCAN+U (U = 3 eV on W)", "starting_structure": "a guess, made by putting other elements into a known structure and scaling its cell"}, "ground_state": {"method": "r²SCAN+U", "program": "dft", "energy_above_hull_meV_per_atom": 0, "magnetic_order": "ferromagnetic", "kind_of_order_is_decided_in_this_method": false}, "notes_on_the_results": {"notes": ["Every transition is moved down by 0.23 eV, which makes the least direct gap 1.47 eV, as in HSE06. That is also its band gap, to within 0.02 eV.", "The transition across r²SCAN+U's least direct gap, at the zone-boundary point k = (0, 0, 1.5), is forbidden or nearly so: its Kane energy 2|p|²/m is under 0.01 eV. The first transition at that point whose mean Kane energy is 1 eV or more lies 2.87 eV higher.", "Up to 8 eV, the mean ε₂, smoothed by 0.1 eV, has peaks of 0.84 at 1.8 eV and 3.5 at 5.1 eV.", "Light of 589 nm lies above the direct gap, so the index there is the real part of a complex one, which we haven't tested and which can change fast with the wavelength. The mean index doesn't rise from 656 nm to 486, where it is 1.80 and 1.79, so it has no Abbe number.", "Sunlight (AM1.5G) offers 30.3 mA/cm² above the band gap of 1.46 eV, of which a film 500 nm thick on a mirror, with no reflection at its front, absorbs 18.5. With only the radiative loss of a perfect absorber with that gap, a film's efficiency would be 19.7%.", "HSE06 can hold up moments and open a false gap in a compound of a 4d or 5d metal that is really a metal, as many ruthenates and molybdates are.", "The remaining notes are on the crystal's structure and ground state.", "The magnetic order is undecided, since the lowest states are too close to rank with confidence. The spins lie 8.7 Å or more apart and hardly couple, so they would be paramagnetic at all but the lowest temperatures."]}, "run_times": {"this_property": ["HSE06 single point with band energies (34 atoms, 16 k-points, bands at 4 k-points, spin-polarised): 99 s on 16 vCPUs (AMD EPYC).", "PBEsol+U single point (34 atoms, 9 k-points, spin-polarised): 19 s on 4 vCPUs (AMD EPYC).", "HSE06 single point (34 atoms, 16 k-points, spin-polarised): 55 s on 16 vCPUs (AMD EPYC).", "r²SCAN+U single point with independent-particle optics (34 atoms, 98 k-points, 238 bands, k·p interpolation between the k-points, spin-polarised): 2.0 min on 16 vCPUs (AMD EPYC).", "r²SCAN+U single point with independent-particle optics (34 atoms, 98 k-points, 1 k-point for the optics, 69 empty bands, spin-polarised): 70 s on 16 vCPUs (AMD EPYC).", "Together these used 94 vCPU-minutes."]}}